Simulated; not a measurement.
{"material": "amorphous SiO₂/largely crystalline HfO₂ with an oxide layer of 75% Ga and 25% W", "family": "dipole layers between amorphous silica and largely crystalline hafnia", "design": {"dopant": "W", "codopant": "Ga", "share": 75}, "added_cations_1e14_per_cm2": {"Ga": 5.44, "W": 1.81}, "method": "Learned potentials made this structure. NEP89 quenched the two films, and PET-MAD relaxed them, and then, with every mass set to 25 u, melted the middle of the stack at 5000 K, held it at 3200 K for 4.5 ps, cooled it to 1400 K in 9 ps and then to 100 K, and relaxed it. r²SCAN at 500 eV (PAW, Γ point, dipole correction) then relaxed it for up to 12 steps, towards 0.12 eV/Å. Atoms tagged 0 stayed where the potentials put them, and those tagged 2 moved as one body. The undoped stacks' and crystalline oxides' values were calculated beforehand in the DFT code, with the same PAW files. A threshold shift is the vacuum step of a blank, which is the same stack with a layer of HfO₂, less this stack's.", "check_against_measurements": "This method missed its check: for six elements, differences between mean shifts were 0.32 V off, where 0.25 was allowed and predicting no change gives 0.44. That supports a large change's direction, and not its size. The other quantities are unchecked. No measured shift was compared for Ga. No measured shift was compared for W.", "limits": "There is no silicon channel, gate metal or fixed charge, and the layer was put at the interface by hand. The potentials have no explicit long-range electrostatics. PET-MAD's energies favour large dipoles more than r²SCAN's do, so it probably exaggerates differences between layers. The slab's free faces can set its gap. The melt's height is fixed by an assumed volume for each oxide, which the added thickness mostly repeats.", "note": "This is one small glass. Its step scatters from glass to glass by 0.6 to 1.2 V, depending on the layer, so only the mean of many is a prediction. A state's shares are as the DFT code divides it among the atoms, and another division would give other shares.", "zero_of_the_shifts": "The blank only adds HfO₂ to HfO₂, which should shift nothing, yet its vacuum step lies 0.26 ± 0.05 V from that of the stack with no layer, for an unknown cause. So the zero of these shifts is unsure by about that much, and those from the blank were mostly more negative than the measured ones.", "threshold_shift_of_all_cells_V": {"mean": 0.185, "standard_error": 0.071, "cells": 127, "mean_from_the_stack_with_no_layer": 0.453}, "r2SCAN": {"vacuum_step_hafnia_less_silica_eV": -0.907, "slab_gap_eV": 3.154, "highest_filled_state_shares": {"Si": 0.0, "O": 0.95, "Hf": 0.05, "W": 0.0, "Ga": 0.0}, "lowest_empty_state_shares": {"Si": 0.01, "O": 0.4, "Hf": 0.03, "W": 0.55, "Ga": 0.02}, "threshold_shift_V": 0.511, "largest_force_left_eV_per_angstrom": 0.305, "dopants": {"Ga": {"effective_coordination_number": 4.31, "oxygen_bond_angstrom": 1.883, "share_of_its_oxygens_on_Si": 0.55, "share_of_its_oxygens_on_Hf": 0.45}, "W": {"effective_coordination_number": 5.26, "oxygen_bond_angstrom": 1.882, "share_of_its_oxygens_on_Si": 0.25, "share_of_its_oxygens_on_Hf": 0.58}}, "Si_O_Si_bridges": 38, "oxygens_on_one_Si": 20, "O_O_bonds": 0}, "structure_from_the_learned_potentials": {"cell_angstrom": [10.5, 10.5, 30.0], "elements": "Si O O Si Si Si Si O O Si Si O Si O O O O O O Si O O Si O O O O Si O Si O Si O O O O O O Si O O O Si O Si O Si Si O Si O Si Si O O Si O O O O O O O Si O Si O O O O O O O O O O Hf O O O O O O Hf Hf O Hf Hf Hf Hf O Hf O O Hf Hf Hf O O O O O O Hf Hf O O O O O O O Hf O O Hf O O O O O Hf O Hf O O O O O O O Hf O Hf O Hf Hf O O O Hf O Hf Hf O O W O Ga O O Ga W O Ga O O O O O O Ga Ga O O Ga O", "tags": "11100111110010101000110110011010100010101011100001110010100110110111010111121121121111111211121121112122112111212211122121112212122112112111221111111111111111111111111", "positions_angstrom": [[4.244, 10.296, 13.047], [3.139, 4.815, 10.716], [4.2, 7.1, 10.556], [3.596, 3.694, 6.666], [5.059, 10.08, 8.485], [8.329, 7.462, 14.19], [1.083, 6.039, 16.497], [0.311, 10.206, 12.37], [8.52, 0.738, 11.868], [1.376, 0.05, 13.537], [6.963, 6.134, 8.253], [6.933, 4.547, 8.543], [9.598, 10.237, 11.226], [4.485, 0.013, 5.275], [6.367, 2.764, 10.7], [4.47, 0.942, 7.789], [5.296, 0.6, 12.105], [0.477, 1.61, 7.932], [4.698, 9.013, 7.338], [1.615, 8.083, 7.124], [7.807, 8.847, 14.987], [10.152, 5.884, 9.445], [4.222, 6.594, 6.618], [1.929, 6.881, 12.059], [8.709, 3.896, 10.432], [10.227, 4.294, 7.275], [6.672, 10.283, 8.652], [4.884, 8.488, 11.009], [4.468, 2.907, 12.809], [5.058, 1.201, 6.272], [6.237, 1.144, 15.916], [3.952, 9.093, 5.874], [10.184, 0.182, 9.798], [4.401, 7.62, 5.338], [2.312, 8.982, 5.915], [0.42, 6.954, 7.052], [4.125, 8.84, 12.402], [8.428, 6.353, 7.55], [3.021, 3.681, 9.532], [5.656, 6.439, 7.361], [1.725, 9.04, 14.138], [4.059, 3.789, 8.213], [5.772, 2.172, 12.1], [3.39, 2.293, 10.258], [7.459, 3.338, 9.565], [4.502, 2.638, 5.821], [7.608, 0.792, 7.753], [0.862, 3.185, 7.75], [8.03, 2.126, 8.624], [7.738, 7.724, 10.758], [2.569, 3.611, 17.789], [9.494, 5.271, 10.816], [9.959, 5.845, 7.791], [2.048, 3.235, 6.649], [8.925, 8.805, 10.82], [10.395, 0.1, 8.186], [7.008, 7.266, 9.385], [1.39, 3.783, 9.176], [3.802, 5.15, 6.017], [4.496, 9.595, 9.895], [6.763, 2.197, 13.41], [8.996, 0.065, 7.324], [8.649, 4.264, 18.231], [3.282, 6.194, 11.543], [0.916, 9.347, 7.925], [0.411, 3.658, 13.02], [6.844, 7.07, 13.588], [6.442, 8.431, 11.429], [6.688, 1.162, 6.437], [1.472, 6.781, 15.079], [2.917, 7.122, 7.533], [8.368, 6.339, 11.34], [4.03, 2.53, 20.703], [4.535, 4.784, 15.44], [8.802, 10.105, 19.999], [6.833, 0.346, 24.725], [0.223, 3.898, 18.58], [0.858, 0.507, 20.196], [8.763, 6.122, 23.085], [1.504, 3.536, 20.144], [0.559, 4.502, 16.54], [10.027, 4.082, 22.343], [6.469, 6.424, 16.04], [1.735, 2.706, 15.894], [9.829, 7.729, 18.87], [0.313, 2.114, 17.36], [7.117, 2.965, 18.215], [5.132, 7.031, 20.263], [0.254, 2.441, 21.416], [5.36, 5.923, 23.594], [9.141, 7.628, 20.926], [5.668, 2.462, 21.884], [8.828, 9.572, 17.3], [3.673, 9.514, 23.553], [5.652, 3.054, 15.087], [10.442, 6.053, 21.703], [7.699, 7.701, 22.378], [3.899, 5.268, 19.974], [0.517, 9.475, 18.071], [8.894, 6.237, 15.055], [6.745, 4.924, 24.568], [9.689, 2.466, 19.694], [0.465, 7.623, 22.849], [5.593, 9.965, 23.534], [2.211, 9.641, 19.153], [5.263, 0.825, 18.47], [7.507, 2.789, 22.635], [6.249, 6.236, 21.755], [10.472, 5.774, 19.64], [3.65, 7.806, 21.199], [2.085, 2.586, 22.469], [0.981, 8.334, 20.219], [2.837, 0.657, 22.297], [6.158, 7.993, 23.705], [3.806, 2.157, 15.848], [6.832, 0.074, 19.845], [4.917, 6.759, 18.267], [6.478, 0.378, 21.917], [4.719, 4.209, 22.571], [5.165, 3.65, 18.181], [3.606, 6.654, 24.097], [2.984, 4.225, 21.449], [3.294, 8.997, 17.112], [9.938, 0.647, 18.52], [8.642, 9.38, 22.996], [9.986, 0.914, 22.44], [6.728, 2.18, 20.127], [8.998, 2.51, 24.674], [6.452, 4.576, 13.875], [1.934, 5.748, 22.062], [4.553, 1.4, 23.121], [3.786, 2.249, 18.787], [10.498, 4.975, 12.078], [8.275, 1.038, 23.555], [4.326, 10.181, 14.631], [10.317, 9.416, 21.661], [8.399, 4.165, 23.77], [7.89, 1.119, 17.941], [3.422, 10.493, 20.539], [2.419, 6.28, 17.366], [2.556, 7.781, 22.852], [1.552, 9.712, 22.601], [8.19, 5.737, 16.826], [4.399, 0.254, 16.587], [2.779, 0.554, 12.739], [1.518, 3.848, 14.227], [7.683, 10.282, 16.131], [4.374, 7.461, 15.198], [2.729, 8.193, 15.529], [9.544, 3.139, 13.675], [8.02, 7.064, 18.294], [0.84, 7.435, 13.377], [5.435, 5.976, 14.274], [4.249, 5.952, 12.873], [3.774, 5.158, 18.048], [6.052, 9.384, 16.921], [10.296, 6.775, 17.159], [9.602, 7.902, 13.302], [1.191, 1.073, 14.755], [1.105, 2.585, 12.034], [6.384, 8.654, 20.487], [5.369, 7.699, 16.79], [8.552, 1.705, 13.388], [7.082, 3.759, 16.323], [2.727, 0.803, 17.878], [2.874, 2.356, 11.983], [8.676, 0.804, 15.04]]}, "structure_after_r2SCAN": {"cell_angstrom": [10.5, 10.5, 30.0], "elements": "Si O O Si Si Si Si O O Si Si O Si O O O O O O Si O O Si O O O O Si O Si O Si O O O O O O Si O O O Si O Si O Si Si O Si O Si Si O O Si O O O O O O O Si O Si O O O O O O O O O O Hf O O O O O O Hf Hf O Hf Hf Hf Hf O Hf O O Hf Hf Hf O O O O O O Hf Hf O O O O O O O Hf O O Hf O O O O O Hf O Hf O O O O O O O Hf O Hf O Hf Hf O O O Hf O Hf Hf O O W O Ga O O Ga W O Ga O O O O O O Ga Ga O O Ga O", "tags": "11100111110010101000110110011010100010101011100001110010100110110111010111121121121111111211121121112122112111212211122121112212122112112111221111111111111111111111111", "positions_angstrom": [[4.27, 10.29, 12.96], [3.102, 4.858, 10.683], [4.254, 7.085, 10.522], [3.596, 3.694, 6.666], [5.059, 10.08, 8.485], [8.205, 7.491, 14.05], [0.824, 6.087, 16.173], [0.391, 10.058, 12.246], [8.562, 0.653, 11.877], [1.4, -0.053, 13.452], [6.963, 6.134, 8.253], [6.933, 4.547, 8.543], [9.627, 10.184, 11.182], [4.485, 0.013, 5.275], [6.348, 2.786, 10.656], [4.47, 0.942, 7.789], [5.3, 0.598, 11.995], [0.477, 1.61, 7.932], [4.698, 9.013, 7.338], [1.615, 8.083, 7.124], [7.577, 8.839, 14.874], [10.154, 5.894, 9.435], [4.222, 6.594, 6.618], [1.809, 7.045, 11.788], [8.706, 3.897, 10.42], [10.227, 4.294, 7.275], [6.672, 10.283, 8.652], [4.916, 8.484, 10.969], [4.426, 2.843, 12.79], [5.058, 1.201, 6.272], [6.174, 1.179, 15.803], [3.952, 9.093, 5.874], [10.201, 0.213, 9.786], [4.401, 7.62, 5.338], [2.312, 8.982, 5.915], [0.42, 6.954, 7.052], [4.163, 8.818, 12.36], [8.428, 6.353, 7.55], [3.017, 3.699, 9.528], [5.656, 6.439, 7.361], [1.744, 8.977, 14.099], [4.059, 3.789, 8.213], [5.751, 2.167, 12.034], [3.401, 2.316, 10.25], [7.458, 3.342, 9.548], [4.502, 2.638, 5.821], [7.608, 0.792, 7.753], [0.862, 3.185, 7.75], [8.03, 2.126, 8.624], [7.751, 7.741, 10.705], [2.393, 3.78, 17.371], [9.477, 5.282, 10.789], [9.959, 5.845, 7.791], [2.048, 3.235, 6.649], [8.969, 8.78, 10.677], [10.395, 0.1, 8.186], [6.979, 7.27, 9.368], [1.39, 3.783, 9.176], [3.802, 5.15, 6.017], [4.472, 9.592, 9.878], [6.754, 2.207, 13.327], [8.996, 0.065, 7.324], [8.433, 4.144, 18.07], [3.179, 6.281, 11.444], [0.916, 9.347, 7.925], [0.372, 3.662, 12.938], [6.713, 7.067, 13.43], [6.485, 8.505, 11.366], [6.688, 1.162, 6.437], [1.272, 6.662, 14.72], [2.917, 7.122, 7.533], [8.355, 6.352, 11.312], [3.952, 2.455, 20.424], [4.436, 4.86, 15.443], [8.701, 10.028, 19.732], [6.746, 0.297, 24.419], [0.043, 3.915, 18.375], [0.771, 0.503, 19.962], [8.676, 6.074, 22.778], [1.533, 3.348, 19.754], [0.139, 4.629, 16.373], [9.94, 4.033, 22.037], [6.461, 6.38, 15.832], [1.609, 2.648, 15.725], [9.577, 7.898, 18.537], [0.154, 2.144, 17.118], [6.894, 2.86, 17.912], [5.028, 6.938, 19.944], [0.204, 2.386, 21.16], [5.273, 5.874, 23.288], [9.033, 7.582, 20.624], [5.579, 2.416, 21.583], [8.663, 9.405, 17.153], [3.586, 9.465, 23.246], [5.478, 3.055, 14.918], [10.34, 6.012, 21.397], [7.612, 7.652, 22.072], [3.765, 5.164, 19.56], [0.404, 9.604, 17.763], [8.808, 6.213, 14.799], [6.658, 4.875, 24.262], [9.601, 2.45, 19.488], [0.378, 7.575, 22.542], [5.506, 9.916, 23.228], [2.096, 9.635, 18.865], [5.103, 1.036, 18.222], [7.42, 2.74, 22.329], [6.16, 6.179, 21.44], [10.368, 5.697, 19.354], [3.566, 7.68, 20.91], [1.998, 2.537, 22.163], [0.827, 8.324, 19.853], [2.75, 0.609, 21.991], [6.071, 7.944, 23.398], [3.684, 2.148, 15.663], [6.707, 0.024, 19.541], [4.775, 6.766, 17.95], [6.391, 0.329, 21.611], [4.632, 4.161, 22.265], [5.028, 3.665, 17.815], [3.519, 6.605, 23.79], [2.914, 4.199, 21.115], [3.132, 9.06, 17.013], [9.856, 0.697, 18.327], [8.554, 9.331, 22.69], [9.898, 0.865, 22.134], [6.674, 2.134, 19.855], [8.91, 2.461, 24.368], [6.168, 4.576, 13.656], [1.846, 5.7, 21.756], [4.466, 1.351, 22.815], [3.524, 2.43, 18.51], [10.493, 5.002, 12.035], [8.188, 0.99, 23.249], [4.416, 10.235, 14.528], [10.225, 9.371, 21.38], [8.312, 4.116, 23.463], [7.8, 1.03, 17.732], [3.348, 10.371, 20.272], [2.284, 6.394, 16.884], [2.469, 7.733, 22.546], [1.464, 9.664, 22.294], [8.17, 5.577, 16.573], [4.261, 0.269, 16.467], [2.781, 0.503, 12.657], [1.477, 3.854, 14.139], [7.582, 10.294, 16.02], [4.364, 7.54, 15.132], [2.63, 7.943, 15.573], [9.516, 3.139, 13.612], [7.882, 6.917, 18.024], [0.729, 7.55, 13.165], [5.307, 6.035, 14.155], [3.997, 6.034, 12.868], [3.756, 5.198, 17.468], [5.962, 9.446, 16.969], [10.215, 7.018, 16.875], [9.463, 8.055, 13.214], [1.122, 1.024, 14.592], [1.06, 2.572, 11.966], [6.235, 8.604, 20.137], [5.537, 7.724, 16.627], [8.532, 1.696, 13.336], [7.03, 3.745, 16.035], [2.559, 0.914, 17.651], [2.821, 2.312, 11.948], [8.662, 0.745, 14.962]]}, "run_times": ["melt and quench of 2 cells with the learned potential PET-MAD, 64 runs (167 atoms): 2,090 to 6,713 s each on 4 vCPUs (AMD EPYC, Intel Xeon).", "r²SCAN relaxation, 127 runs (167 atoms): 114 to 1,337 s each on 16 vCPUs (AMD EPYC, Intel Xeon).", "HSE06 single point, 4 runs (167 atoms): 432 to 1,443 s each on 16 vCPUs (AMD EPYC, Intel Xeon)."]}